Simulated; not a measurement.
{"step": "Ru(EtCp)2* → Ru(EtCp)* + (EtCp)*", "covered_by": "CO*, 12 in the cell, or 7.5 a nm²", "abbreviations": {"EtCp": "ethylcyclopentadienyl, C7H9"}, "face": "Ru(0001)", "about": "Part of a network of reactions for the thermal atomic layer deposition of Ru on itself. The slab was cut from the crystal at rev-vdW-DF2's lattice (a = 2.711, c = 4.276 Å), and is 6.4 Å thick, with its lowest 50% of atoms held. In rev-vdW-DF2's tests of this slab with Cl, CO and an adatom, a finer k-mesh than the energies' moved an energy of adsorption by up to 0.01 eV (0.5%), a wider cell (where the site was the same) by 0.01 eV (0.6%), and more held layers by 0.07 eV (3.3%), where the percentages are of those energies' mean size.", "method": "Plane-wave PAW DFT in our DFT code. rev-vdW-DF2 made the structures and vibrations, from starts that learned potentials proposed, and r²SCAN+rVV10, optB88-vdW and RPBE are single points on those structures. optB88-vdW is close kin to rev-vdW-DF2, so their agreement shows little. RPBE has no dispersion, so it binds large fragments too weakly, to the slab and to each other. A star marks what is adsorbed. Energies are electronic, with no zero-point energy unless they say so. PET-MAD ran with D3 dispersion. The slab is Ru100, with its lowest 50 atoms held, in a cell of 1.59 nm² by 27.5 Å, with a dipole correction. Its k-mesh is 2×2 shifted for structures and 3×3 shifted for energies, which are extrapolated from a Gaussian smearing of 0.2 eV. Each energy had a search for lower electronic states. rev-vdW-DF2's also tested for a magnet, and the other methods have spin only where it found one. In a bond or a structure the slab's atoms are marked (s) and the layer's (l), and z is from the slab's highest atom under the layer alone. Atoms count as bonded within 1.22 times the sum of their covalent radii plus 0.1 Å, and hollows of different stacking aren't told apart. Wavenumbers are with the slab held still, so by the reduced mass the stretch of a bond to one of its atoms is too low, by up to about half where that atom is much the lighter. The layer is held still too, so the stretch of a heavy atom's bond to one of its light atoms can be several times too low. The layer's copies are spectators, and whatever the equation names is added to them. Every structure has that same count, which stay whole on the slab but are arranged anew, and its energy is taken against the layer alone, as its own search arranged it, which needn't be the lowest way. What is added can squeeze the spectators into the rest of a small cell, which can cost more than on a wide face at this coverage. Only a metal atom that is added, bare or in a complex, may bond to spectators, and not if one of its ligands is their like. Any other bond to one counts as another species, and so as another step. Whether such a layer would form, or last at a process's temperature, isn't tested here. Each reactant and product is at its lowest found, in a cell of its own with the whole layer. But Ru(EtCp)2* was sought by landing the free molecule, so a lower form may lie behind a barrier. A path may pass through such a form, and the values still count from the given one.", "the_layer_alone_in_rev-vdW-DF2": {"copies_by_their_bonds": {"C to 1 Ru": 9, "C to 3 Ru": 3}}, "search": "The learned potential PET-MAD began 32 scans, tried tops in 112 further arrangements of the spectators, and refined the lowest. DFT tried 3 of its lowest paths, and a lower one may exist. Moves between sites, of the spectators too, are taken to be faster than the step.", "known_errors": ["Against 15 barriers of small molecules on Ru, Rh, Ir and NiAl, derived from measurements (three are those of functionals that match molecular beams, one of them RPBE), the mean absolute error was 0.41 eV (46% of the mean size) in rev-vdW-DF2, 0.50 (55%) in r²SCAN+rVV10, 0.35 (39%) in optB88-vdW and 0.16 (18%) in RPBE. On average rev-vdW-DF2 put the 7 from the gas 0.56 eV (77%) too low, the 5 splittings on the surface 0.29 eV (31%) too low and the 3 recombinations 0.28 eV (22%) too high. In rev-vdW-DF2, 29 differences between them of over 0.2 eV (0.87 on average) were 58% off, and 86% had the right sign. So rev-vdW-DF2 missed our pass mark (0.2 eV and 25%, with differences under 50% off and 85% right in sign). RPBE met it. Trends between faces are barely tested. No measured case had a halogen, a precursor or a large ligand, or was on Mo or a silicide.", "In all 26 whole reactions that were checked against tabulated enthalpies (of metal halides, carbonyls and RuO₄), all four methods put the way from the gaseous precursor to the film too far uphill, by a mean 1.6 to 1.9 eV a molecule (47% to 57% of the mean size). Their spread doesn't show this error, and how it's shared among the steps is unknown.", "That check is of clean faces. Among spectators only two values were checked, water's binding among O on Ru and CO's barrier to burning among O on Rh (with 0.44 of a layer, against the measured 0.5), and the mean absolute error was 0.18 eV (20% of the mean size) in rev-vdW-DF2, 0.33 (37%) in r²SCAN+rVV10, 0.18 (21%) in optB88-vdW and 0.27 (30%) in RPBE. These are too few for a pass.", "A lower arrangement may exist. A fragment that is no step's reactant has seldom had such a start.", "Of 161 random states and tops on covered faces, a search twice as long from another seed found one lower by over 0.1 eV for 29 (18%), by 1.12 eV at most, and only a higher one for 25. It found one for 1 of the 2 that had none.", "In 14 random cases with no spin in the narrower cells, VASP's r²SCAN+rVV10 gave the saddles' heights over their two ends within 0.008 eV of this program's on average (1.0% of their mean size), and 0.04 eV at worst."], "outcome": "The top is a saddle that was converged on DFT's forces, with a negative curvature along its mode. DFT relaxations from its two sides gave the structures before and after it. Those could stop at 0.05 eV/Å, so either may be a shelf and no true minimum. It's the highest point of a path of several stages, not all of which DFT followed. The reactants are still whole on both sides of this saddle, so it only changes how they're bound. A further search went on from there towards the products, and its top lies 0.65 eV lower in rev-vdW-DF2.", "top_above_the_reactants_eV": {"covered": {"rev-vdW-DF2": 1.24, "r²SCAN+rVV10": 1.26, "optB88-vdW": 1.31, "RPBE": 1.52, "range": "0.28 eV, 21% of their mean size (0.07 eV without RPBE)"}, "clean": {"rev-vdW-DF2": 1.25, "r²SCAN+rVV10": 1.25, "optB88-vdW": 1.31, "RPBE": 1.61}}, "top_above_the_free_molecule_eV": {"covered": {"rev-vdW-DF2": -0.68, "r²SCAN+rVV10": -0.96, "optB88-vdW": -0.53, "RPBE": 3.08, "range": "4.04 eV, 308% of their mean size (0.43 eV without RPBE)", "signs": "differ, but only by RPBE's"}, "clean": {"rev-vdW-DF2": -0.2, "r²SCAN+rVV10": -0.58, "optB88-vdW": -0.15, "RPBE": 2.18}}, "rise_of_the_top_from_the_clean_face_eV": {"rev-vdW-DF2": -0.48, "r²SCAN+rVV10": -0.38, "optB88-vdW": -0.39, "RPBE": 0.9, "range": "1.38 eV, 257% of their mean size (0.10 eV without RPBE)", "signs": "differ, but only by RPBE's"}, "rates": {"about": "By transition-state theory, at kT/h over the highest in free energy of the top and the two sides, with no tunnelling, diffusion or count of equivalent paths. Where two fragments meet, a constant is per site, and is to be multiplied by both coverages. The adsorbate's atoms vibrate harmonically on a rigid slab, with imaginary modes and those under 50 cm⁻¹ raised to that, which understates the entropy of what is loosely bound. They leave out the layer's own vibrations and the entropy of its arrangements. The products apart have no energy here, so no rise to them is counted.", "°C": [200, 300, 400], "forward": {"rev-vdW-DF2_zero_point_change_to_the_top_eV": -0.06, "rev-vdW-DF2_prefactor_over_the_top_at_300_°C_per_s": "3.0e+12", "log10_rate_constant_per_s": {"rev-vdW-DF2": [-0.1, 2.1, 3.7], "r²SCAN+rVV10": [-0.4, 1.9, 3.5], "optB88-vdW": [-0.9, 1.4, 3.1], "RPBE": [-3.2, -0.4, 1.5], "range": [3.1, 2.5, 2.2], "range_without_RPBE": [0.8, 0.7, 0.6]}}, "from_the_gas": {"about": "Of an ideal gas that is trapped at every collision, and then either leaves or takes this step, on 15 sites a nm². It assumes a free way to where the path begins, which may be a ready hole in the layer, so the real chance may be orders of magnitude lower.", "collisions_per_site_and_s_at_10_Pa": [4800.0, 4300.0, 4000.0], "log10_chance_per_collision_if_the_way_in_is_free": {"rev-vdW-DF2": [0.0, -0.1, -0.6], "r²SCAN+rVV10": [0.0, 0.0, 0.0], "optB88-vdW": [-0.2, -0.9, -1.5], "RPBE": [-38.3, -32.6, -28.6], "range": [38.3, 32.6, 28.6], "range_without_RPBE": [0.2, 0.9, 1.5]}}}, "in_rev-vdW-DF2": {"apart": {"Ru(EtCp)2*": "C to 1 Ru (×3)"}, "along_the_path": {"before": {"eV_against_the_top_on_the_structures_mesh": -1.17, "parting_Ru1–C28_Å": 2.19, "bonded": "C to 1 Ru (×3)"}, "top": {"eV_against_the_top_on_the_structures_mesh": 0.0, "parting_Ru1–C28_Å": 2.28, "bonded": "C to 1 Ru (×5)"}, "after": {"eV_against_the_top_on_the_structures_mesh": -0.69, "parting_Ru1–C28_Å": 2.37, "bonded": "C to 1 Ru (×5); Ru to a spectator's O"}}, "at_the_top": {"bonds_to_the_slab_Å": {"C25–Ru(s)": [2.22], "C26–Ru(s)": [2.31], "C28–Ru(s)": [2.16], "C30–Ru(s)": [2.23], "C32–Ru(s)": [2.38]}, "own_bonds_Å": {"C2–C6": 1.53, "Ru1–C9": 2.15, "C6–C9": 1.5, "Ru1–C10": 2.13, "C9–C10": 1.44, "Ru1–C12": 2.1, "C10–C12": 1.44, "Ru1–C14": 2.11, "C12–C14": 1.44, "Ru1–C16": 2.1, "C9–C16": 1.45, "C14–C16": 1.44, "C18–C22": 1.52, "C22–C25": 1.52, "C25–C26": 1.44, "Ru1–C28": 2.28, "C26–C28": 1.48, "Ru1–C30": 2.33, "C28–C30": 1.5, "C25–C32": 1.48, "C30–C32": 1.44}, "bader_charge_e": 0.41, "bader_charges_e": {"Ru1": 0.61, "C2": 0.03, "C6": 0.07, "C9": -0.06, "C10": -0.1, "C12": -0.08, "C14": -0.07, "C16": -0.07, "C18": 0.03, "C22": 0.06, "C25": -0.1, "C26": -0.14, "C28": -0.25, "C30": -0.25, "C32": -0.13}, "work_function_eV": {"the_layer_alone": 6.45, "with_it": 4.91}, "wavenumbers_cm-1": "74i 25 38 48 76 85 93 105 113 133 145 165 168 220 235 251 263 286 317 375 404 427 434 460 474 558 561 573 594 604 610 697 731 736 762 774 805 817 835 848 855 865 886 888 896 930 962 968 979 1002 1027 1029 1031 1039 1040 1044 1059 1117 1174 1183 1209 1210 1232 1245 1252 1292 1298 1312 1343 1350 1358 1363 1367 1375 1393 1410 1410 1432 1443 1450 1453 2625 2733 2818 2879 2907 2931 2949 2974 2975 3014 3026 3028 3092 3104 3121 3132 3141 3145", "to_the_nearest_spectators_Å": ["H27–O(l) 2.35", "H31–C(l) 2.43", "H33–O(l) 2.59"], "structure_Å": "Ru1 0.00 0.00 4.05; C2 -1.00 -3.36 5.71; H3 -0.26 -3.38 4.89; H4 -1.61 -4.26 5.61; H5 -0.45 -3.43 6.67; C6 -1.87 -2.11 5.65; H7 -2.50 -2.12 4.75; H8 -2.57 -2.10 6.51; C9 -1.12 -0.82 5.69; C10 0.25 -0.61 6.08; H11 0.94 -1.39 6.40; C12 0.57 0.79 5.92; H13 1.53 1.25 6.12; C14 -0.61 1.46 5.44; H15 -0.70 2.52 5.18; C16 -1.64 0.47 5.28; H17 -2.63 0.65 4.86; C18 4.38 2.29 3.19; H19 5.38 2.49 3.60; H20 4.26 2.96 2.32; H21 3.63 2.58 3.94; C22 4.25 0.82 2.79; H23 4.36 0.17 3.68; H24 5.12 0.53 2.15; C25 2.94 0.48 2.10; C26 1.83 1.40 2.00; H27 1.89 2.42 2.38; C28 0.55 0.66 1.94; H29 -0.38 1.11 2.41; C30 0.92 -0.78 2.05; H31 0.24 -1.57 2.44; C32 2.36 -0.89 2.11; H33 2.86 -1.74 2.55; Ru(s) 2.77 0.96 -0.06; Ru(s) 0.06 0.90 -0.15; Ru(s) 1.43 -1.40 -0.03; O(l) 0.06 3.88 2.57; C(l) -1.30 -3.10 1.35; O(l) 5.43 -2.10 2.61"}}, "notes": ["On the clean face, the saddle's mode hardly changes the reacting Ru–C distance, so it's mainly another motion, such as a turn, a slide or an approach to the slab.", "In RPBE the reactant lies above the free molecule at this structure, so barriers and rates from that state mean little there."], "doubts": ["The barrier to getting through the layer from the gas has no estimate here, and may be what limits this step."], "run_times": ["a search for a fragment's layers with the learned potential PET-MAD (162 atoms): 6,387 s on 16 vCPUs (Intel Xeon).", "anneals by molecular dynamics, and relaxations with a learned potential, and not DFT (124 atoms): 108 s on one shared H100.", "relaxations with a learned potential, and not DFT (124 atoms): 2 s on one shared H100.", "rev-vdW-DF2 relaxation of a slab in our DFT code, 4 runs (124 atoms): 232 to 694 s each on 16 vCPUs (AMD EPYC).", "rev-vdW-DF2 single point on a slab in our DFT code, with a search for lower electronic states, 3 runs (124 atoms): 91 to 3,045 s each on 16 vCPUs (AMD EPYC, Intel Xeon).", "a search for a fragment's poses with the learned potential PET-MAD (133 atoms): 593 s on 16 vCPUs (AMD EPYC).", "a search for a step's saddles with the learned potential PET-MAD, 3 runs (133 to 157 atoms): 3,602 to 7,165 s each on 16 vCPUs (AMD EPYC, Intel Xeon).", "a search for a fragment's poses among spectators with the learned potential PET-MAD (157 atoms): 829 s on 16 vCPUs (AMD EPYC).", "rev-vdW-DF2 search for a saddle and its ends in our DFT code, with the learned potential PET-MAD choosing the steps, 2 runs (157 atoms): 1,985 to 11,821 s each on 16 vCPUs (AMD EPYC, Intel Xeon).", "r²SCAN+rVV10 single point on a slab in our DFT code, with a search for lower electronic states, 2 runs (124 to 157 atoms): 618 to 1,275 s each on 16 vCPUs (AMD EPYC, Intel Xeon).", "optB88-vdW single point on a slab in our DFT code, with a search for lower electronic states, 2 runs (124 to 157 atoms): 215 s each on 16 vCPUs (Intel Xeon).", "RPBE single point on a slab in our DFT code, with a search for lower electronic states, 2 runs (124 to 157 atoms): 138 to 228 s each on 16 vCPUs (Intel Xeon).", "a run of our DFT code that needed more memory (157 atoms): 493 s on 16 vCPUs (AMD EPYC).", "rev-vdW-DF2 single point on a slab in our DFT code, with a search for lower electronic states (157 atoms): 568 s on 32 vCPUs (Intel Xeon).", "rev-vdW-DF2 force constants of an adsorbate by finite differences in our DFT code, 6 runs (157 atoms): 1,369 to 4,787 s each on 16 vCPUs (AMD EPYC, Intel Xeon)."]}